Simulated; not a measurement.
{"formula": "Ta4In", "space_group": "C2/m", "property": "relaxed structure and formation energy", "method": {"name": "r²SCAN", "program": "dft", "known_error": "On alloys and other crystals with few anions or none in our tests, it missed measured formation enthalpies by 0.05 eV per atom and volumes by 1.5% on average. Its competing phases and elements may have used any of our builds. Put on one zero, their energies agreed within 0.13 meV per atom in nine of ten, but about one magnetic run in fifty ended in another state."}, "notes": ["A learned potential took the relaxation's first steps, and DFT finished it. No distortion of lower symmetry was looked for, except any that an order of spins or orbitals brings, so the crystal may be unstable against one.", "The values with spin–orbit coupling rest on a further run, with no atom moved. All the others leave it out.", "The hull is built from a list of measured and predicted phases of these elements, in the same method. Most of those were relaxed by a learned potential and then loosely by DFT, which in a few left the potential's cell as it was.", "In our tests the cohesive energies of 22 transition metals missed by 0.4 eV per atom on average, and a compound carries its elements' errors in proportion.", "The states at the Fermi level are averaged over about 0.1 eV.", "A label such as Ta1 counts that element's sites, in the structure's order.", "The formation energy is relative to bcc Ta and tetragonal In.", "Our list of phases has no other structure of this formula, so none was compared."], "structure": {"cell": {"a": 13.672, "b": 4.763, "c": 2.888, "beta": 96.9}, "sites": [["Ta", "4i", 0.2074, 0, 0.8056], ["Ta", "4i", 0.3965, 0, 0.5795], ["In", "2a", 0, 0, 0]], "relaxed_in": "r²SCAN", "before_relaxation": {"source": "a calculated one from the Alexandria database", "space_group": "C2/m", "cell": {"a": 13.745, "b": 4.77, "c": 2.908, "beta": 96.75}, "sites": [["Ta", "4i", 0.2072, 0, 0.8061], ["Ta", "4i", 0.3959, 0, 0.5771], ["In", "2a", 0, 0, 0]]}}, "values": {"formation_energy_eV_per_atom": 0.045, "energy_above_hull_meV_per_atom": 53, "cohesive_energy_eV_per_atom": 6.8, "band_gap_eV": 0.0, "states_at_fermi_level_per_eV_per_atom": 0.88, "unenhanced_sommerfeld_coefficient_mJ_per_K2_per_mol_of_atoms": 2.07, "density_g_per_cm3": 14.92, "volume_Å3_per_atom": 18.67, "magnetic_order": "none", "formation_energy_with_spin_orbit_eV_per_atom": 0.041, "band_gap_with_spin_orbit_eV": 0.0, "states_at_fermi_level_with_spin_orbit_per_eV_per_atom": 0.91, "dimensions_of_bonding": 3, "is_polar": false, "nearest_neighbours_Å": {"Ta–Ta": 2.74, "In–In": 2.89}, "neighbours": {"Ta1": "12 Ta at 2.74 to 3.38 Å and 2 In at 2.96 and 3.44 Å", "Ta2": "10 Ta at 2.74 to 3.50 Å and 4 In (2 at 2.96 and 2 at 3.32 Å)", "In": "2 In at 2.89 Å and 12 Ta (6 at 2.96, 4 at 3.32 and 2 at 3.44 Å)"}, "lowest_mixture_of_other_formulas": [{"formula": "Ta", "space_group": "P-42_1m", "share_of_atoms": 0.8, "formation_energy_eV_per_atom": -0.01, "lies_below_the_elements_reference": true, "structure_is_from": "the Materials Project"}, {"formula": "In", "share_of_atoms": 0.2}], "energy_above_that_mixture_meV_per_atom": 53}, "notes_on_the_results": {"notes": ["No lower state came from starting with parallel or opposed spins."]}, "run_times": {"relaxation_and_ground_state": ["The learned potential PET-MAD, first guess at the structure, which DFT may not use (5 atoms): 13 s on 4 vCPUs (AMD EPYC).", "r²SCAN single point, 12 runs: from 4 s (5 atoms, 320 k-points, light settings) to 30 s (5 atoms, 320 k-points, spin-polarised, light settings) on 4 vCPUs, summing to 3.4 min.", "r²SCAN relaxation (5 atoms, 400 k-points, 7 steps): 21 s on 4 vCPUs (AMD EPYC).", "r²SCAN single point with band energies (5 atoms, 528 k-points, bands at 622 k-points): 72 s on 4 vCPUs (AMD EPYC 7R43).", "r²SCAN single point with density of states (5 atoms, 216 k-points, 1,728-point k-mesh for the density of states): 10 s on 4 vCPUs (Intel Xeon 6975P-C).", "r²SCAN+SOC single point with density of states (5 atoms, 216 k-points, 1,728-point k-mesh for the density of states): 51 s on 4 vCPUs (AMD EPYC 9R45).", "Together these used 25 vCPU-minutes."]}}